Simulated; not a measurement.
{"property": "formation energy and charge levels of a defect in a 2D semiconductor or insulator", "host": "monolayer MoS₂ (2H)", "formula": "MoS2", "defect": "N on a site of S", "symbol": "N_S", "series": ["Atoms on a site of S, in monolayer MoS₂, with what is put in changing", "Monolayers with N on the site of an anion, with the host changing", "N_S in monolayer MoS₂, with the biaxial strain changing"], "method": "Plane-wave PAW DFT in our DFT code, on a free-standing monolayer that repeats only in its plane, with no symmetry and no vibrations. r²SCAN+rVV10 made 58 rough relaxations in a cell of 48 sites at one k-point, from different sites, remade bonds, random moves and net spins, and from the lowest neutral shapes among 120 relaxations in the learned potential PET-MAD and in another. r²SCAN+rVV10 relaxed the lowest few at each charge in the main cell of 108 sites at Γ, and HSE06, which has no dispersion here, relaxed the lowest few of those, and each charge's shape at the next. r²SCAN+rVV10 also tried HSE06's lowest. rev-vdW-DF2 relaxed only r²SCAN+rVV10's lowest, or failing that HSE06's. Each of these three functionals has its own lattice, which is held. Forces were brought under 0.025 eV/Å. The charges from −2 to +2 were tried. The screened hybrid is a single point on HSE06's structure. It is r²SCAN with a share of exact exchange that follows the sheet's calculated screening, from 6% at short range to 100% at long range. Spin–orbit coupling is only in the values that name it, which are single points with any moment along the normal. Each listed charge's lowest state in the main cell was tested by our DFT code's search for lower electronic states. A charged cell is corrected to a lone defect by our own form of the dielectric-slab correction (after Komsa and others, Phys. Rev. X 4, 031044), with r²SCAN+rVV10's static polarisabilities and the far atoms' potentials. The large cell has 243 sites.", "lab_check_and_known_error": "This kind missed its lab check for levels, sites and ionisation energies, and passed it for the type of doping. The levels were measured by tunnelling in Mo and W dichalcogenides on substrates, while these sheets are free, and are themselves uncertain by 0.1 to 0.35 eV. With spin–orbit shifts added, HSE06's one-electron levels missed 21 measured depths by 0.30 eV on average (14% of the gap, against a mark of 10%), mostly by being shallower, and ordered 87% of clearly different pairs rightly. Its charge transition levels missed 12 by 0.29 eV (15%), the screened hybrid's by 0.27 (14%), and both ordered only 55% rightly. HSE06 had the measured type of doping in 24 of 26 cases, and the site, shape or spin in 10 of 14, some of them measured on thicker crystals, and two hosts' ionisation energies missed by 3% on average. Before doubtful measurements were set aside those were 25 of 29, 10 of 15 and, for three hosts, 6%. No formation energy was checked against a measurement. In r²SCAN+rVV10, and mostly in Mo and W dichalcogenides, a cell about twice as large moved formation energies and levels by 0.02 eV on average (under 1% of the mean energy or gap), though a shallow carrier's can move by 0.2. In that functional VASP repeated 49 formation energies to 0.02 eV on average (0.7% of their mean size), and 99 levels to under 0.01 eV (0.3% of the gap). In 59 cases from across this kind, a search with three times the starts found an HSE06 state that was over 0.1 eV lower (4% of a typical gap) at 10 of 195 charges, by up to 0.85 eV, though at none in a Mo or W dichalcogenide.", "definitions": "A defect counts as named while its guests stay near their sites and no other atom leaves its own by most of a bond. Other defects of the same atoms, such as swaps, weren't searched in full. Charge transition levels are thermodynamic, between the lowest shapes and spins found at each charge, and include the weakly screened energy of charging a sheet in vacuum. Of the band gaps, only the screened hybrid's and G₀W₀'s have that energy too, so a level just beyond another method's edge (a negative depth) can be inside a free sheet's gap. The screened hybrid's depths can be a few tenths of an eV too large, as its gap is mostly wider than G₀W₀'s and lacks spin–orbit coupling. A substrate or a dielectric would narrow the gap, and make donors and acceptors shallower. A carrier spreads over the cell if its mean weight on the outer half of the atoms is over 60% of that on all. A charge that is only such a carrier isn't counted, and a method that doesn't hold a charge has no value for its levels. A defect that is positive at mid-gap acts as a donor, and one that is negative as an acceptor, while a neutral one may still be a deep trap. There two charges are given where a level lies within 0.1 eV, and a neutral defect's spread carrier counts as given up. The screening length is 2π times the in-plane polarisability. One-electron levels are Kohn–Sham eigenvalues above that method's valence band, aligned by the far atoms with no charge correction. They're among the ten bands on either side of the last filled one, less those that spread over the cell. Without spin or spin–orbit coupling each holds two electrons. HSE06's solid reservoirs have r²SCAN+rVV10's cells, which are scaled to its own minimum unless they hold layers, chains or molecules. In a limit that is rich in one of the host's elements, the monolayer sets the other's, and no further compound is considered. A method in which the monolayer is unstable against its elements has no such limits. Heights count from the bent sheet, and nearest atoms are in Å from the defect's middle, with z along the normal. Moments are Hirshfeld's. A small v is a vacancy.", "notes": ["At the charge +2, r²SCAN+rVV10 didn't hold a further hole at the defect.", "At the charge -2, r²SCAN+rVV10 didn't hold a further electron at the defect."], "host_values": {"lattice_constants_Å": {"HSE06": [3.15], "r²SCAN+rVV10": [3.172], "rev-vdW-DF2": [3.17]}, "bonds_in_HSE06_Å": {"Mo–S": [2.39]}, "band_gap_eV": {"HSE06": 2.22, "screened hybrid": 2.75, "r²SCAN+rVV10": 1.77, "rev-vdW-DF2": 1.73, "r²SCAN+rVV10 with spin–orbit coupling": 1.73, "G₀W₀ from r²SCAN, on HSE06's structure": 2.49}, "valence_band_from_the_vacuum_eV": {"HSE06": -6.38, "screened hybrid": -6.66, "r²SCAN+rVV10": -6.16, "rev-vdW-DF2": -6.16, "r²SCAN+rVV10 with spin–orbit coupling": -6.12}, "static_screening_length_in_r²SCAN+rVV10_Å": 42.2, "formation_energy_eV_per_formula_unit": {"HSE06": -2.92, "r²SCAN+rVV10": -2.78, "rev-vdW-DF2": -2.68}}, "formation_energy_when_neutral_eV": {"from N₂ gas and α-S": {"HSE06": 2.27, "r²SCAN+rVV10": 1.89, "rev-vdW-DF2": 1.83, "r²SCAN+rVV10 in the large cell": 1.88}, "on the two limits": "They are lower bounds, since a guest's own compounds with the host's elements may form first, which can raise them by several eV.", "Mo-rich, with N from N₂ gas": {"HSE06": 0.81, "r²SCAN+rVV10": 0.5, "rev-vdW-DF2": 0.49}, "S-rich, with N from N₂ gas": {"HSE06": 2.27, "r²SCAN+rVV10": 1.89, "rev-vdW-DF2": 1.83}}, "charge_with_the_Fermi_level_at_mid_gap": {"HSE06": "0 or -1", "screened hybrid": "0 or -1", "r²SCAN+rVV10": "0 or -1", "rev-vdW-DF2": "0 or -1"}, "charges_stable_within_the_gap": {"HSE06": [0, -1], "screened hybrid": [1, 0, -1]}, "charge_transition_levels": [{"transition": "(+1/0)", "from_the_vacuum_eV": {"HSE06": -6.41, "screened hybrid": -6.38, "r²SCAN+rVV10": -6.26, "rev-vdW-DF2": -6.26, "r²SCAN+rVV10 with spin–orbit coupling": -6.26, "r²SCAN+rVV10 in the large cell": -6.26}, "above_the_valence_band_eV": {"HSE06": -0.03, "screened hybrid": 0.28, "r²SCAN+rVV10": -0.1, "rev-vdW-DF2": -0.1, "r²SCAN+rVV10 with spin–orbit coupling": -0.13, "r²SCAN+rVV10 in the large cell": -0.1}, "below_the_conduction_band_eV": {"HSE06": 2.26, "screened hybrid": 2.48, "r²SCAN+rVV10": 1.87, "rev-vdW-DF2": 1.83, "r²SCAN+rVV10 with spin–orbit coupling": 1.86, "r²SCAN+rVV10 in the large cell": 1.87}}, {"transition": "(0/-1)", "from_the_vacuum_eV": {"HSE06": -5.26, "screened hybrid": -5.26, "r²SCAN+rVV10": -5.24, "rev-vdW-DF2": -5.28, "r²SCAN+rVV10 with spin–orbit coupling": -5.23, "r²SCAN+rVV10 in the large cell": -5.24}, "above_the_valence_band_eV": {"HSE06": 1.12, "screened hybrid": 1.39, "r²SCAN+rVV10": 0.92, "rev-vdW-DF2": 0.88, "r²SCAN+rVV10 with spin–orbit coupling": 0.89, "r²SCAN+rVV10 in the large cell": 0.92}, "below_the_conduction_band_eV": {"HSE06": 1.1, "screened hybrid": 1.36, "r²SCAN+rVV10": 0.84, "rev-vdW-DF2": 0.85, "r²SCAN+rVV10 with spin–orbit coupling": 0.84, "r²SCAN+rVV10 in the large cell": 0.84}}], "agreement_of_the_methods": "HSE06, r²SCAN+rVV10 and rev-vdW-DF2 agree on the sign of the formation energy from the elements, and span 0.44 eV, or 19% of the largest. HSE06, screened hybrid, r²SCAN+rVV10 and rev-vdW-DF2 agree on its charge at mid-gap, though a level lies close to there. From the vacuum, the 4 functionals' (+1/0) levels span 0.15 eV, or 7% of HSE06's gap. From the vacuum, the 4 functionals' (0/-1) levels span 0.04 eV, or 2% of HSE06's gap.", "states": [{"charge": 1, "method": "HSE06", "net_spin_μB": 0, "structure": "One N lies 0.67 Å inwards from a site of S, with 3 Mo at 1.96 Å.", "Bader_charges_e": ["N -1.11"], "one_electron_levels_in_the_gap_eV": {"HSE06": ["0.56: empty, 48% on Mo, 35% on S, 17% on N"], "r²SCAN+rVV10 with spin–orbit coupling": ["0.27 (×2): empty"]}, "charge_correction_eV": 0.75, "nearest_atoms": ["N 0.00 0.00 0.82", "Mo 0.00 -1.74 -0.08", "Mo 1.51 0.87 -0.08", "Mo -1.51 0.87 -0.08", "S 0.00 0.00 -1.78", "S -1.55 2.69 1.49", "S -3.11 -0.01 1.49", "S 1.56 -2.69 1.49", "S 3.11 -0.01 1.49", "S 1.55 2.70 1.49", "S -1.56 -2.69 1.49"]}, {"charge": 0, "method": "HSE06", "net_spin_μB": 1, "structure": "One N lies 0.62 Å inwards from a site of S, with 3 Mo at 1.99 Å.", "largest_moments_μB": ["N 0.37", "Mo 0.06", "Mo 0.06", "Mo 0.06", "Mo 0.06", "Mo 0.06", "Mo 0.06"], "Bader_charges_e": ["N -1.10"], "one_electron_levels_in_the_gap_eV": {"HSE06": ["0.13: up, filled, 54% on Mo, 36% on S, 9% on N", "1.02: down, empty, 42% on Mo, 34% on S, 24% on N"], "r²SCAN+rVV10 with spin–orbit coupling": ["0.18: filled", "0.57: empty"]}, "nearest_atoms": ["N 0.00 0.00 0.87", "Mo 0.00 -1.74 -0.10", "Mo -1.51 0.87 -0.10", "Mo 1.51 0.87 -0.09", "S 0.00 0.00 -1.77", "S -1.54 2.68 1.49", "S 1.55 -2.68 1.49", "S 3.09 0.00 1.49", "S -3.09 0.00 1.49", "S 1.54 2.68 1.49", "S -1.55 -2.68 1.49"]}, {"charge": -1, "method": "HSE06", "net_spin_μB": 0, "structure": "One N lies 0.56 Å inwards from a site of S, with 3 Mo at 2.00 Å.", "Bader_charges_e": ["N -1.18"], "one_electron_levels_in_the_gap_eV": {"HSE06": ["0.53: filled, 47% on Mo, 34% on S, 20% on N"], "r²SCAN+rVV10 with spin–orbit coupling": ["0.51 (×2): filled"]}, "charge_correction_eV": 0.78, "nearest_atoms": ["N 0.00 0.00 0.93", "Mo 1.48 0.86 -0.10", "Mo 0.00 -1.71 -0.10", "Mo -1.49 0.86 -0.10", "S 0.00 0.00 -1.79", "S -1.54 2.66 1.50", "S 1.53 -2.67 1.50", "S 3.07 0.01 1.50", "S 1.54 2.66 1.50", "S -3.07 0.01 1.50", "S -1.53 -2.67 1.50"]}], "run_times": ["r²SCAN+rVV10 single point in our DFT code (48 atoms): 16 s on 4 vCPUs (AMD EPYC).", "r²SCAN+rVV10 rough relaxations of the search, up to eight in turn, in our DFT code, 14 runs (48 atoms): 19 to 3,471 s each on 4 vCPUs (AMD EPYC, Intel Xeon).", "relaxations with a learned potential, and not DFT (48 atoms): 12 s on one shared H100.", "relaxations with the learned potential PET-MAD, and not DFT (48 atoms): 127 s on 16 vCPUs (AMD EPYC).", "r²SCAN+rVV10 single point in our DFT code, 5 runs (108 atoms): 28 to 57 s each on 16 vCPUs (AMD EPYC).", "r²SCAN+rVV10 relaxation in our DFT code, 5 runs (108 atoms): 42 to 155 s each on 16 vCPUs (AMD EPYC).", "HSE06 single point in our DFT code (108 atoms): 13 s on one H200.", "HSE06 relaxation in our DFT code, 2 runs (108 atoms): 13 to 14 s each on one H100.", "HSE06 relaxation in our DFT code (108 atoms): 16 s on one H200.", "HSE06 search for a lower electronic state in our DFT code, 3 runs (108 atoms): 33 to 56 s each on one H200.", "r²SCAN+rVV10 search for a lower electronic state in our DFT code, 3 runs (108 atoms): 126 to 215 s each on 16 vCPUs (AMD EPYC).", "screened hybrid single point in our DFT code (108 atoms): 24 s on one H200.", "screened hybrid single point with a search for a lower electronic state in our DFT code, 3 runs (108 atoms): 41 to 86 s each on one H200.", "rev-vdW-DF2 single point in our DFT code (108 atoms): 30 s on 16 vCPUs (AMD EPYC).", "rev-vdW-DF2 relaxation with a search for a lower electronic state in our DFT code, 3 runs (108 atoms): 58 to 110 s each on 16 vCPUs (AMD EPYC).", "r²SCAN+rVV10 spin–orbit single point in our DFT code (108 atoms): 11 s on one H200.", "r²SCAN+rVV10 spin–orbit single point with a search for a lower electronic state in our DFT code, 3 runs (108 atoms): 17 to 28 s each on one H200.", "r²SCAN+rVV10 single point in our DFT code (243 atoms): 13 s on one H100.", "r²SCAN+rVV10 relaxation in our DFT code, 3 runs (243 atoms): 18 to 21 s each on one H200."]}